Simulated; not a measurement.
{"material": "amorphous La₀.₇Sr₀.₃O₁.₃₅ on GaN", "family": "amorphous insulators on GaN and silicon carbide", "design": {"channel": "GaN", "host": "La", "guest": "Sr", "share": 0.3, "nitrogen": 0}, "what": "band alignment of amorphous La₀.₇Sr₀.₃O₁.₃₅ on GaN(0001)", "method": "The line-up is the mean of 10 stacks in r²SCAN, and the insulator's edges are the median of 6 vibrating cells in dielectric-dependent PBE0. All were quenched with the learned potential PET-MAD. The channel's edges are HSE06's, with spin–orbit coupling. The code is our DFT code, but for the channel's lattice and spin–orbit shift and the permittivity, which are VASP's. The interfaces are abrupt, with no interlayer. A stack has a gap if r²SCAN gives it over 0.3 eV at its one k-point. The others are averaged in, and the barriers are unsound if they are the majority. The optical permittivity is from r²SCAN in VASP.", "check_against_measurements": {"summary": "Barriers for holes were compared with 18 photoemission values from three groups, mostly of simple oxides on GaN. A change of insulator within one group's values was 0.63 eV off, against 1.03 eV for predicting no change, but among the metal oxides alone it was hardly better than predicting no change. Barriers for electrons failed the same check (1.6 eV off, no better than no change), and oxynitrides, the interface's own dipole and the other properties are unchecked.", "properties": {"barrier for holes": {"bar": "missed, with an error in a change of 0.63 eV, where 0.5 was allowed and predicting no change gives 1.03", "least_change_taken_as_resolved": "0.65 eV"}}, "failed": {"barrier for electrons": "an error in a change of 1.63 eV, against a bar of 0.50 and 1.60 for predicting no change"}}, "known_limit": "Against 12 measured cases on GaN and SiC, ten of this method's conduction edges were within about 0.8 eV, as often high as low. MgO's was about 3 eV too low, and that of an oxide of Al and Ti 1.5 eV too high. So a change in the barrier for electrons between insulators was no better than predicting none.", "caveats": ["By our own rule, a cell is partly crystallised if its cations' strongest Bragg peak is over half a perfect crystal's. Glassy ones have 0.15 to 0.4 of it, and some lie between.", "The hybrid's gaps of these glasses can miss those of real films by about 2 eV either way. Silica's is 9.9 eV against a measured 8.9 (Afanas'ev and Stesmans, 2000), and MgO's barriers on GaN are 2.3 eV for holes and 0.1 for electrons, against a measured 1.2 and 2.8 (Supardan and colleagues, 2019)."], "caution": "Some of these results are doubtful; see the notes after them.", "against_photoemission": "This very pair wasn't compared. In the check's La₂O₃ on GaN, the barrier for holes is 0.97 eV below one group's measured value. This design may miss by another amount.", "percent_of_stacks_with_a_gap": 100.0, "channel_gap_ev": 3.154, "values": {"electron_barrier_ev": 1.568, "hole_barrier_ev": 0.038, "insulator_gap_ev": 4.76, "density_g_cm3": 5.255, "optical_permittivity": 3.734}, "standard_errors_of_sampling": {"electron_barrier_ev": 0.143, "hole_barrier_ev": 0.112, "insulator_gap_ev": 0.12, "density_g_cm3": 0.058, "optical_permittivity": 0.047}, "partly_crystallised_but_counted_with_the_rest": {"stacks": "5 of 10", "cells_of_the_glass": "0 of 6"}, "definitions": "The barrier for holes is the channel's valence edge less the insulator's, and that for electrons is the insulator's conduction edge less the channel's. By our own rule, the glass's valence edge passes over one filled level for every 20 anions, which in oxides usually puts it 0.2 to 0.7 eV under the highest, and with nitrogen can put it further. Its conduction edge passes over up to as many empty levels that are spread over fewer than ten atoms.", "notes_on_the_results": {"caveats": ["Half or more of this design's stacks partly crystallised, so its mean barriers aren't those of a wholly amorphous insulator."]}, "run_times": ["r²SCAN and HSE06 on the channel's crystal in our DFT code (4 atoms): 11 s on 16 vCPUs (Intel Xeon).", "melt, quench and vibrations of the glass with PET-MAD, 6 runs (94 atoms): 1,243 to 1,308 s each on 4 vCPUs (AMD EPYC).", "r²SCAN relaxation of the glass in our DFT code, 6 runs (94 atoms): 327 to 1,416 s each on 16 vCPUs (Intel Xeon).", "levels of the glass in our DFT code, once with HSE06 and twice with dielectric-dependent PBE0, 6 runs (94 atoms): 475 to 871 s each on 16 vCPUs (Intel Xeon).", "melt and quench of the insulator on the channel with PET-MAD, 10 runs (271 atoms): 1,088 to 3,367 s each on 16 vCPUs (AMD EPYC).", "r²SCAN relaxation of the stack in our DFT code, 10 runs (361 atoms): 724 to 1,873 s each on 16 vCPUs (Intel Xeon)."]}